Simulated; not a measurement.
{"formula": "CoTe", "space_group": "P6_3/mmc", "property": "electron–phonon coupling and superconductivity", "method": {"name": "An attempt at harmonic phonons and their coupling to the electrons by linear response in r²SCAN, without spin–orbit coupling, and then at the isotropic Eliashberg equations, with an assumed μ* of 0.13, the conventional value (arXiv:cond-mat/9604124), which we take at the phonons' root mean square energy", "program": "dft", "known_error": "In our tests on 39 superconductors it gave 0.3 to 5.5 times the measured transition temperature, and typically 1.3 times, on 20 its λ was typically 1.5 times the value inferred from experiment, and a few metals that hardly superconduct, or don't, got transitions of up to 12 K."}, "notes": ["Spin fluctuations are left out, and if they are strong here they would lower the transition, or remove it.", "The remaining notes are on the crystal's structure and ground state.", "A non-collinear magnetic order, of which none was calculated, may be lower.", "r²SCAN can give a metal moments that are too large, or that the real one lacks, and can choose the wrong order.", "r²SCAN puts the magnetic metals Cr, Fe and Co too low in energy beside many of their compounds, so this crystal's energy above the hull may be too high."], "caution": "Some of these results are doubtful; see the notes after them.", "structure": {"cell": {"a": 4.019, "c": 5.336}, "sites": [["Co", "2a", 0, 0, 0], ["Te", "2c", "1/3", "2/3", 0.25]], "relaxed_in": "r²SCAN", "starting_structure": "a calculated one from the Materials Project"}, "values": {"electron_phonon_coupling_lambda": null, "superconducting_temperature_K": null}, "ground_state": {"method": "r²SCAN", "program": "dft", "energy_above_hull_meV_per_atom": 86, "magnetic_order": "antiferromagnetic"}, "notes_on_the_results": {"notes": ["No value is given. The ground state has moments, which a run in PBEsol didn't keep, and this calculation is of the crystal without them.", "The run's numbers follow all the same. They may be far off.", "The DFT code relaxed the crystal again in r²SCAN, where its volume is 7.7% smaller and its cell's proportions change by 4%. Linear response gave its harmonic phonons and their coupling to the electrons, on a mesh that stands for a supercell 12 Å wide. The electrons' smearing of 0.4 eV, with which the phonons were calculated, can hide a weak charge-density wave. For the sums over the Fermi surface, the phonons and their coupling were interpolated onto a much denser mesh.", "Coupling: λ = 0.37, with 0.72 states per eV per atom at r²SCAN's Fermi level. The phonons that couple have a logarithmic mean of 15.9 meV and a root mean square of 17.8 meV, so λ⟨ω²⟩ = 118 meV². That product goes inversely as the mass of the atoms that move, so it weighs light atoms most, and compares the strength of scattering only between crystals of like masses. The highest phonon is 30.9 meV.", "Phonons under 18.1 meV give half of λ. By wavevector, the 41% of the zone that couples most strongly gives half. The three lowest of the 12 branches give 31%. By the atoms that move, Co gives 0.19 and Te gives 0.18.", "Transition: the isotropic Eliashberg equations give 0.15 K with an assumed repulsion of μ* = 0.13 at the phonons' root mean square energy, 0.43 K with 0.10 and none down to 0.1 K with 0.16. McMillan's formula gives 0.17 K, and Allen and Dynes's 0.18 K.", "The anisotropic equations, which let the gap vary over the Fermi surface as it can in a clean crystal, and follow the density of states away from the Fermi level, give 0.43 K. At a quarter of that temperature, the middle 90% of the states at the Fermi level have gaps of 0.019 to 0.084 meV, a spread of 127% of their mean. With a transition under 1 K, that spread is unsure, and isn't among the values.", "The coupling makes the electrons 1 + λ = 1.37 times as heavy, and with that their heat capacity over the temperature is γ = 4.65 mJ/(mol K²) per formula unit. The bands alone give a plasma energy of E = 4.6 eV and a Fermi speed of v = 0.44 × 10⁶ m/s, in the mean over directions. Without defects, the London penetration depth is then ħc√(1 + λ)/E = 50 nm. Mitrović's fit gives a superconducting gap of Δ = 0.023 meV for the isotropic transition, and so a coherence length of ħv/(πΔ(1 + λ)) = 2910 nm.", "With an eighth of the points on the mesh for the Fermi surface, λ comes out 4% lower, and the transition within 0.1 K. The full mesh's density of states is within 3% of the converged one. The phonons' own mesh wasn't refined. The phonons were calculated directly at none of the wavevectors that would double the primitive cell, so an instability there could be missed.", "The remaining notes are on the crystal's structure and ground state.", "In its magnetic order, a distortion strains the crystal by up to 1.2% and shifts atoms by up to 0.04 Å, which is averaged out in the structure that is given."]}, "run_times": {"this_property": ["r²SCAN single point (4 atoms, 180 k-points): 8 s on 4 vCPUs (Intel Xeon).", "r²SCAN relaxation (4 atoms, 567 k-points, 6 steps): 11 s on 4 vCPUs (Intel Xeon).", "r²SCAN relaxation (4 atoms, 3,757 k-points, 4 steps): 7 s on 16 vCPUs (AMD EPYC).", "r²SCAN DFPT electron–phonon coupling with its ground state, Boltzmann resistivity and Eliashberg equations (4 atoms, 9×9×9 k-mesh, 3×3×3 q-mesh, 22×22×22 fine k- and q-mesh): 6.3 min on 16 vCPUs (AMD EPYC).", "Together these used 1.7 vCPU-hours."]}}